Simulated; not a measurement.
{"formula": "Sr3MgCoO6", "space_group": "C2/c", "property": "electric field gradients and quadrupole couplings", "method": {"name": "r²SCAN+U (U = 2.3 eV on Co)", "program": "dft", "known_error": "In our tests on 74 crystals, none a known magnet or with a U, 83 quadrupole couplings lay typically 10% from the measured ones, but small ones can be far off, and in four salts with nearly degenerate d orbitals Fe's Mössbauer splittings were mostly 1.6 to 3 times too large."}, "notes": ["The gradients are for atoms at rest. Vzz is the tensor's principal value of largest size. A coupling is the size of eQVzz/h, for the isotope's tabulated quadrupole moment Q (Stone, IAEA, INDC(NDS)-0833, 2021). A site's number counts its element's sites in the structure's order.", "The gradients are those of the magnetic state, whose order, uneven filling of the orbitals or slight distortion can give a site a gradient or an asymmetry that the structure's symmetry forbids. Where it makes a site's atoms differ, the largest is given. An NQR line leaves out the hyperfine field of that order, which would split it.", "The remaining notes are on the crystal's structure and ground state.", "The crystal's structure is within 0.1 Å of space group R-3c.", "In our tests on oxides, the gap in r²SCAN with a U missed measured ones by 0.5 eV on average, and was about as often too wide as too narrow.", "r²SCAN+U can choose the wrong magnetic order, or give one to a crystal that really has none.", "With a U, an order of the d orbitals can distort a crystal far more than it really does."], "caution": "Some of these results are doubtful; see the notes after them.", "structure": {"cell": {"a": 9.005, "b": 9.539, "c": 6.595, "beta": 94.61}, "sites": [["Sr", "4e", 0, 0.1153, 0.25], ["Sr", "8f", 0.1832, 0.4325, 0.3844], ["Mg", "4e", 0, 0.7488, 0.25], ["Co", "4c", 0.25, 0.25, 0], ["O", "8f", 0.0681, 0.3442, 0.038], ["O", "8f", 0.13, 0.0935, 0.9116], ["O", "8f", 0.223, 0.3138, 0.722]], "relaxed_in": "r²SCAN+U (U = 2.3 eV on Co)", "starting_structure": "a guess, made by putting other elements into another crystal's structure, and relaxing or resizing it with learned potentials"}, "values": {"sites": {"Sr1": {"Vzz_1e21_V_per_m2": 6.05, "asymmetry": 0.95, "isotope": "87Sr", "quadrupole_coupling_size_MHz": 44.6, "highest_NQR_line_MHz": 6.86}, "Sr2": {"Vzz_1e21_V_per_m2": 6.36, "asymmetry": 0.9, "isotope": "87Sr", "quadrupole_coupling_size_MHz": 46.9, "highest_NQR_line_MHz": 7.28}, "Mg": {"Vzz_1e21_V_per_m2": -1.72, "asymmetry": 0.06, "isotope": "25Mg", "quadrupole_coupling_size_MHz": 8.3, "highest_NQR_line_MHz": 2.49}, "Co": {"Vzz_1e21_V_per_m2": 13.0, "asymmetry": 0.97, "isotope": "59Co", "quadrupole_coupling_size_MHz": 132, "highest_NQR_line_MHz": 25.4}, "O1": {"Vzz_1e21_V_per_m2": 9.26, "asymmetry": 0.12, "isotope": "17O", "quadrupole_coupling_size_MHz": 5.73, "highest_NQR_line_MHz": 1.72}, "O2": {"Vzz_1e21_V_per_m2": 9.32, "asymmetry": 0.05, "isotope": "17O", "quadrupole_coupling_size_MHz": 5.77, "highest_NQR_line_MHz": 1.73}, "O3": {"Vzz_1e21_V_per_m2": 9.33, "asymmetry": 0.17, "isotope": "17O", "quadrupole_coupling_size_MHz": 5.77, "highest_NQR_line_MHz": 1.72}}}, "ground_state": {"method": "r²SCAN+U", "program": "dft", "energy_above_hull_meV_per_atom": 0, "magnetic_order": "ferromagnetic", "kind_of_order_is_decided_in_this_method": false}, "notes_on_the_results": {"notes": ["By Löwdin's projections, Co's d orbitals hold 7.10 electrons, and dxy + dx²−y² − (dxz + dyz)/2 − dz² is +0.43, with z along the axis of Vzz. These counts move charge from anions to cations, so they compare only between sites with like neighbours, and to about 0.03 electron. A positive imbalance makes Vzz more positive, but uneven p orbitals, which aren't counted, often outweigh it.", "Where the asymmetry is near 1, Vzz's sign and axis say little.", "The remaining notes are on the crystal's structure and ground state.", "The crystal's relaxation began in space group R-3c with 22 atoms in the primitive cell, and didn't keep that symmetry.", "The magnetic order is undecided, since the lowest states are too close to rank with confidence.", "The gap depends on the order: in r²SCAN+U and on the same k-points, another state, with opposed spins and no net moment, has a gap that is 0.15 eV wider.", "The electrons with a U may settle in several states, and this is the lowest that a search found in this cell."]}, "run_times": {"this_property": ["r²SCAN+U single point with electric field gradients (22 atoms, 128 k-points, spin-polarised): 45 s on 16 vCPUs (AMD EPYC).", "r²SCAN+U single point (22 atoms, 128 k-points, spin-polarised): 58 s on 16 vCPUs (AMD EPYC).", "Together these used 27 vCPU-minutes."]}}